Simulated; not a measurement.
{"material": "NiAs₂ on 4H-SiC(0001)", "family": "contacts to silicon carbide", "design": {"semiconductor": "4H-SiC", "face": "(0001)", "contact": "NiAs2"}, "name": "NiAs₂ on 4H-SiC(0001)", "semiconductor": "4H-SiC", "semiconductor_face": "(0001)", "contact": "NiAs2", "contact_structure": "relaxed from COD 9012572", "contact_space_group": "Pnnm", "spin": "none, so any magnetic order is left out", "terminating_element": null, "segregated_element": null, "method": "Periodic cells of alternating semiconductor and contact, each with two interfaces and its own orientation of the contact, which takes the strain. The learned potential PET-MAD chose each cell's endings and arrangement. Our DFT code then relaxed all but the semiconductor's middle in r²SCAN (PAW, 480 eV). A barrier joins r²SCAN's Fermi level to the bulk's HSE06 band edges through the electrostatic potential in that middle, with spin–orbit coupling in the valence edge. It is the named face's, and the interface energy is the mean of that face's and the opposite one's. The interface energy is against the bulk semiconductor and the strained contact, whose strain energy is the learned potential's, at the chemical potentials given, which are in the middle of any range that is left free, and against the pure element for any added atoms. That with no reservoir has each cell at the potentials that favour it least, of those that the two crystals allow. A relaxation has settled once its forces are under 0.12 eV/Å and the next step promises under 0.03 eV, or once they are under 0.35 eV/Å and two steps have gained under 0.03 eV.", "check_against_measurements": {"summary": "This method failed its comparison with measurements on such contacts. Against 8 published barriers of cleanly laid or reacted contacts on bare 6H-SiC, it was 0.39 eV off (root mean square), and 0.18 eV too high on average. Seven more, on oxygen-covered 3C-SiC, were 0.71 eV too low. Over all 15, the difference between two contacts was 0.51 eV off, which is worse than the 0.41 eV of predicting none, and had the right sign in only 12 of 23 pairs that differ by 0.2 eV or more. Most compounds, and interface energies, are unchecked. The calculated gaps are 0.11 to 0.14 eV under the measured ones in Hara's thesis (Kyoto University). So these values are this method's, and aren't known to be a real contact's.", "properties": {}}, "notes": ["on this polar face the barrier is rough, as the potential's slope in the semiconductor's middle is followed in a straight line to the face", "arsenic's chemical potential is against its layers as r²SCAN relaxed them, which lie much further apart than in grey arsenic", "every interface is clean and at 0 K; the search lets the outer 3 to 4 Å of each crystal mix, which for a reactive metal can take up most or all of the contact, as that may be only 11 Å thick", "the search is short and can miss the lowest arrangement, and the barriers have no image lowering or band bending", "the k-mesh is shifted to leave out the zone's centre, so states at a band's very edge aren't sampled; a negative barrier means that the Fermi level lies in the band, and its size is rough", "VASP supplied the band edges' small steps from the k-mesh to the true extrema, and the spin–orbit shift", "the search could add or remove outer atoms, so the element that meets the contact needn't be the one that usually ends this face"], "electron_barrier_eV": 1.38, "hole_barrier_eV": 1.76, "hse06_band_gap_eV": 3.14, "interface_energy_J_per_m2": 1.67, "interface_energy_with_no_reservoir_J_per_m2": 2.26, "values_are": "means over the cells", "cells_without_a_result": 0, "barrier_standard_error_eV": 0.19, "barrier_standard_error_is": "from the 0.27 eV by which such a contact's cells usually scatter", "chemical_potentials_against_the_elements_eV": {"Si": -0.36, "C": -0.36, "Ni": -0.42, "As": -0.21}, "cells": [{"contact_face": "(100)", "contact_strains_percent": [6.6, -0.2], "area_angstrom2": 65.5, "formula": "C72As30Ni20Si80", "electron_barrier_eV": 1.21, "hole_barrier_eV": 1.92, "interface_energy_J_per_m2": 1.64, "rough_electron_barrier_at_the_opposite_face_eV": 1.27, "k_mesh": [4, 4, 1], "largest_force_eV_per_angstrom": 0.052, "relaxation_settled": true, "thickest_mixed_layer_angstrom": 0.0, "contact_atoms": 50, "contact_atoms_over_3.6_angstrom_from_the_semiconductors": 31, "structure_from_the_learned_potential": {"lattice_angstrom": [[6.152, 0.0, 0.0], [0.0, 10.655, 0.0], [3.07, -4.25, 37.156]], "species": ["As", "As", "As", "Ni", "Ni", "Ni", "As", "As", "As", "As", "As", "As", "Ni", "Ni", "Ni", "Ni", "Ni", "Si", "Si", "Si", "Si", "Si", "Si", "Si", "Si", "C", "C", "C", "C", "C", "C", "C", "C", "Si", "Si", "Si", "Si", "Si", "Si", "Si", "Si", "C", "C", "C", "C", "C", "C", "C", "C", "Si", "Si", "Si", "Si", "Si", "Si", "Si", "Si", "C", "C", "C", "C", "C", "C", "C", "C", "Si", "Si", "Si", "Si", "Si", "Si", "Si", "Si", "C", "C", "C", "C", "C", "C", "C", "C", "Si", "Si", "Si", "Si", "Si", "Si", "Si", "Si", "C", "C", "C", "C", "C", "C", "C", "C", "Si", "Si", "Si", "Si", "Si", "Si", "Si", "Si", "C", "C", "C", "C", "C", "C", "C", "C", "Si", "Si", "Si", "Si", "Si", "Si", "Si", "Si", "C", "C", "C", "C", "C", "C", "C", "C", "Si", "Si", "Si", "Si", "Si", "Si", "Si", "Si", "C", "C", "C", "C", "C", "C", "C", "C", "Si", "Si", "Si", "Si", "Si", "Si", "Si", "Si", "C", "C", "C", "C", "C", "C", "C", "C", "Si", "Si", "Si", "Si", "Si", "Si", "Si", "Si", "As", "Ni", "As", "As", "As", "Ni", "As", "As", "Ni", "Ni", "Ni", "Ni", "As", "As", "As", "As", "As", "As", "Ni", "Ni", "Ni", "As", "As", "As", "As", "As", "As", "Ni", "Ni", "Ni", "As", "As", "As"], "cartesian_positions_angstrom": [[0.533, 0.949, -17.061], [0.453, 4.56, -17.004], [0.483, 8.066, -16.933], [4.377, 0.974, -16.239], [4.261, 4.596, -16.178], [4.347, 8.062, -15.997], [2.146, 4.767, -15.169], [2.143, 8.109, -15.06], [2.249, 1.07, -14.972], [5.382, 9.914, -14.934], [5.184, 2.801, -14.969], [5.074, 6.567, -13.759], [1.359, 9.913, -13.685], [3.069, 3.151, -13.656], [4.276, 0.965, -13.648], [1.38, 6.395, -13.595], [0.485, 1.608, -13.506], [2.847, 5.147, -12.41], [4.919, 2.82, -12.326], [1.92, 8.123, -12.294], [3.116, 10.348, -12.288], [5.823, 10.429, -12.28], [0.131, 5.074, -12.196], [4.493, 8.258, -12.169], [1.425, 2.993, -12.167], [3.077, 5.318, -10.466], [4.652, 2.672, -10.432], [1.556, 8.009, -10.416], [3.051, 10.636, -10.406], [6.096, 10.639, -10.39], [0.006, 5.346, -10.35], [1.544, 2.672, -10.336], [4.624, 7.977, -10.33], [3.099, 1.775, -9.817], [4.613, 4.445, -9.785], [3.078, 7.088, -9.782], [0.023, 7.116, -9.773], [1.508, 9.769, -9.775], [0.001, 1.76, -9.767], [1.55, 4.454, -9.732], [4.589, 9.758, -9.714], [3.088, 1.775, -7.91], [4.612, 4.434, -7.893], [3.075, 7.093, -7.888], [1.53, 9.768, -7.887], [0.014, 7.105, -7.88], [0.001, 1.771, -7.881], [1.547, 4.441, -7.859], [4.606, 9.768, -7.848], [1.546, 0.89, -7.251], [4.619, 6.212, -7.249], [0.002, 3.549, -7.24], [3.083, 3.546, -7.238], [3.068, 8.873, -7.239], [4.613, 0.891, -7.234], [0.001, 8.876, -7.233], [1.544, 6.215, -7.23], [3.07, 8.874, -5.347], [-0.001, 8.885, -5.344], [4.615, 0.89, -5.345], [3.08, 3.544, -5.343], [1.537, 0.887, -5.356], [-0.0, 3.553, -5.346], [4.616, 6.216, -5.352], [1.537, 6.218, -5.342], [4.608, 9.767, -4.723], [1.538, 9.768, -4.722], [0.002, 1.776, -4.724], [4.614, 4.441, -4.724], [3.074, 1.769, -4.722], [1.541, 4.44, -4.725], [-0.001, 7.106, -4.722], [3.077, 7.101, -4.722], [4.614, 9.767, -2.836], [1.538, 9.767, -2.836], [0.0, 1.776, -2.836], [4.614, 4.44, -2.836], [3.076, 1.776, -2.836], [1.538, 4.44, -2.836], [0.0, 7.103, -2.836], [3.076, 7.103, -2.836], [0.0, 0.0, -2.205], [3.076, 0.0, -2.205], [1.538, 2.664, -2.205], [0.0, 5.327, -2.205], [4.614, 2.664, -2.205], [3.076, 5.327, -2.205], [1.538, 7.991, -2.205], [4.614, 7.991, -2.205], [0.0, 0.0, -0.312], [3.076, 0.0, -0.312], [1.538, 2.664, -0.312], [0.0, 5.327, -0.312], [4.614, 2.664, -0.312], [3.076, 5.327, -0.312], [1.538, 7.991, -0.312], [4.614, 7.991, -0.312], [4.614, 9.767, 0.312], [1.538, 9.767, 0.312], [0.0, 1.776, 0.312], [4.614, 4.44, 0.312], [3.076, 1.776, 0.312], [1.538, 4.44, 0.312], [0.0, 7.103, 0.312], [3.076, 7.103, 0.312], [4.614, 9.767, 2.199], [1.538, 9.767, 2.199], [0.0, 1.776, 2.199], [4.614, 4.44, 2.199], [3.076, 1.776, 2.199], [1.538, 4.44, 2.199], [0.0, 7.103, 2.199], [3.076, 7.103, 2.199], [3.076, 8.879, 2.83], [0.0, 8.879, 2.83], [4.614, 0.888, 2.83], [3.076, 3.552, 2.83], [1.538, 0.888, 2.83], [0.0, 3.552, 2.83], [4.614, 6.215, 2.83], [1.538, 6.215, 2.83], [3.08, 8.881, 4.733], [0.001, 8.885, 4.734], [4.618, 0.886, 4.722], [3.079, 3.556, 4.731], [1.541, 0.88, 4.722], [0.006, 3.555, 4.724], [4.616, 6.222, 4.744], [1.536, 6.226, 4.74], [4.614, 9.77, 5.352], [1.542, 9.763, 5.355], [0.004, 1.775, 5.324], [4.621, 4.439, 5.345], [3.078, 1.773, 5.332], [1.538, 4.446, 5.343], [-0.002, 7.115, 5.366], [3.074, 7.11, 5.364], [0.009, 1.776, 7.202], [3.08, 1.777, 7.222], [1.538, 4.457, 7.235], [1.547, 9.758, 7.258], [4.616, 9.763, 7.253], [4.626, 4.438, 7.245], [3.072, 7.103, 7.28], [6.145, 7.112, 7.28], [1.535, 2.675, 7.824], [0.009, 10.666, 7.833], [4.629, 2.651, 7.834], [3.082, 10.663, 7.851], [3.084, 5.312, 7.871], [0.005, 5.334, 7.887], [1.531, 7.987, 7.904], [4.604, 7.998, 7.9], [0.027, 0.01, 9.705], [1.524, 2.686, 9.689], [4.636, 2.628, 9.726], [3.078, 0.017, 9.768], [3.1, 5.286, 9.771], [0.006, 5.35, 9.818], [1.514, 7.972, 9.859], [4.576, 8.025, 9.85], [3.055, 1.817, 10.308], [1.538, 9.788, 10.364], [4.643, 9.851, 10.37], [4.645, 4.377, 10.365], [0.04, 1.777, 10.412], [1.552, 4.418, 10.454], [3.056, 7.041, 10.427], [6.091, 7.12, 10.485], [2.637, 2.275, 12.6], [1.438, 4.31, 12.703], [5.088, 10.544, 12.666], [5.254, 3.885, 12.657], [1.438, 10.075, 12.724], [0.366, 1.788, 12.737], [2.655, 6.288, 12.701], [5.634, 7.432, 12.937], [1.562, 7.93, 13.933], [4.479, 5.638, 14.062], [4.379, 2.064, 14.098], [4.32, 9.11, 14.269], [0.387, 2.031, 15.096], [3.478, 0.312, 15.467], [3.572, 3.87, 15.412], [3.471, 7.336, 15.443], [0.292, 9.137, 15.429], [6.713, 5.584, 14.845], [1.267, 0.346, 16.479], [1.321, 3.808, 16.367], [1.302, 7.262, 16.462], [5.097, 0.368, 17.354], [5.179, 3.824, 17.277], [5.149, 7.386, 17.389], [2.091, 9.153, 17.784], [2.117, 2.09, 17.856], [2.118, 5.518, 17.83], [4.334, 9.193, 18.735], [4.364, 2.117, 18.766], [4.375, 5.537, 18.751], [0.437, 9.146, 19.599], [0.47, 2.134, 19.718], [0.471, 5.562, 19.67]]}, "structure_relaxed_in_r2scan": {"lattice_angstrom": [[6.152, 0.0, 0.0], [0.0, 10.655, 0.0], [3.062, -4.242, 37.25]], "species": ["As", "As", "As", "Ni", "Ni", "Ni", "As", "As", "As", "As", "As", "As", "Ni", "Ni", "Ni", "Ni", "Ni", "Si", "Si", "Si", "Si", "Si", "Si", "Si", "Si", "C", "C", "C", "C", "C", "C", "C", "C", "Si", "Si", "Si", "Si", "Si", "Si", "Si", "Si", "C", "C", "C", "C", "C", "C", "C", "C", "Si", "Si", "Si", "Si", "Si", "Si", "Si", "Si", "C", "C", "C", "C", "C", "C", "C", "C", "Si", "Si", "Si", "Si", "Si", "Si", "Si", "Si", "C", "C", "C", "C", "C", "C", "C", "C", "Si", "Si", "Si", "Si", "Si", "Si", "Si", "Si", "C", "C", "C", "C", "C", "C", "C", "C", "Si", "Si", "Si", "Si", "Si", "Si", "Si", "Si", "C", "C", "C", "C", "C", "C", "C", "C", "Si", "Si", "Si", "Si", "Si", "Si", "Si", "Si", "C", "C", "C", "C", "C", "C", "C", "C", "Si", "Si", "Si", "Si", "Si", "Si", "Si", "Si", "C", "C", "C", "C", "C", "C", "C", "C", "Si", "Si", "Si", "Si", "Si", "Si", "Si", "Si", "C", "C", "C", "C", "C", "C", "C", "C", "Si", "Si", "Si", "Si", "Si", "Si", "Si", "Si", "As", "Ni", "As", "As", "As", "Ni", "As", "As", "Ni", "Ni", "Ni", "Ni", "As", "As", "As", "As", "As", "As", "Ni", "Ni", "Ni", "As", "As", "As", "As", "As", "As", "Ni", "Ni", "Ni", "As", "As", "As"], "cartesian_positions_angstrom": [[0.574, 0.914, -17.068], [0.433, 4.508, -17.014], [0.486, 8.053, -16.962], [4.385, 0.964, -16.253], [4.217, 4.503, -16.172], [4.325, 8.095, -16.078], [2.093, 4.734, -15.162], [2.136, 8.153, -15.101], [2.224, 1.005, -15.017], [5.364, 9.861, -14.941], [5.197, 2.778, -14.954], [5.042, 6.539, -13.706], [1.336, 9.894, -13.689], [3.112, 3.137, -13.688], [4.296, 0.928, -13.673], [1.432, 6.418, -13.63], [0.537, 1.636, -13.492], [2.806, 5.104, -12.39], [4.938, 2.761, -12.322], [1.92, 8.123, -12.293], [3.107, 10.363, -12.293], [5.835, 10.455, -12.283], [0.196, 5.11, -12.202], [4.48, 8.265, -12.154], [1.445, 3.019, -12.15], [3.075, 5.316, -10.459], [4.656, 2.668, -10.431], [1.562, 8.016, -10.415], [3.053, 10.644, -10.412], [6.102, 10.647, -10.396], [0.02, 5.352, -10.351], [1.548, 2.684, -10.324], [4.618, 7.985, -10.316], [3.099, 1.78, -9.816], [4.619, 4.448, -9.797], [3.077, 7.085, -9.775], [0.024, 7.121, -9.778], [1.511, 9.773, -9.777], [0.007, 1.765, -9.767], [1.554, 4.457, -9.716], [4.591, 9.764, -9.714], [3.089, 1.775, -7.905], [4.612, 4.441, -7.896], [3.07, 7.091, -7.88], [1.528, 9.772, -7.884], [0.012, 7.111, -7.88], [-0.0, 1.773, -7.878], [1.546, 4.45, -7.846], [4.6, 9.771, -7.848], [1.544, 0.892, -7.255], [4.619, 6.216, -7.255], [-0.001, 3.552, -7.249], [3.083, 3.547, -7.248], [3.063, 8.872, -7.244], [4.613, 0.893, -7.237], [-0.003, 8.879, -7.238], [1.537, 6.221, -7.227], [3.071, 8.875, -5.35], [-0.002, 8.879, -5.347], [4.614, 0.888, -5.346], [3.079, 3.548, -5.353], [1.542, 0.888, -5.356], [-0.001, 3.55, -5.354], [4.615, 6.214, -5.356], [1.538, 6.216, -5.34], [4.611, 9.767, -4.725], [1.537, 9.768, -4.725], [0.002, 1.776, -4.726], [4.615, 4.439, -4.726], [3.077, 1.776, -4.723], [1.539, 4.438, -4.726], [-0.001, 7.103, -4.722], [3.076, 7.102, -4.723], [4.614, 9.767, -2.836], [1.538, 9.767, -2.836], [0.0, 1.776, -2.836], [4.614, 4.44, -2.836], [3.076, 1.776, -2.836], [1.538, 4.44, -2.836], [0.0, 7.103, -2.836], [3.076, 7.103, -2.836], [0.0, 0.0, -2.205], [3.076, 0.0, -2.205], [1.538, 2.664, -2.205], [0.0, 5.327, -2.205], [4.614, 2.664, -2.205], [3.076, 5.327, -2.205], [1.538, 7.991, -2.205], [4.614, 7.991, -2.205], [0.0, 0.0, -0.312], [3.076, 0.0, -0.312], [1.538, 2.664, -0.312], [0.0, 5.327, -0.312], [4.614, 2.664, -0.312], [3.076, 5.327, -0.312], [1.538, 7.991, -0.312], [4.614, 7.991, -0.312], [4.614, 9.767, 0.312], [1.538, 9.767, 0.312], [0.0, 1.776, 0.312], [4.614, 4.44, 0.312], [3.076, 1.776, 0.312], [1.538, 4.44, 0.312], [0.0, 7.103, 0.312], [3.076, 7.103, 0.312], [4.614, 9.767, 2.199], [1.538, 9.767, 2.199], [0.0, 1.776, 2.199], [4.614, 4.44, 2.199], [3.076, 1.776, 2.199], [1.538, 4.44, 2.199], [0.0, 7.103, 2.199], [3.076, 7.103, 2.199], [3.076, 8.879, 2.83], [0.0, 8.879, 2.83], [4.614, 0.888, 2.83], [3.076, 3.552, 2.83], [1.538, 0.888, 2.83], [0.0, 3.552, 2.83], [4.614, 6.215, 2.83], [1.538, 6.215, 2.83], [3.077, 8.874, 4.726], [-0.001, 8.878, 4.728], [4.613, 0.884, 4.718], [3.075, 3.554, 4.724], [1.539, 0.882, 4.719], [0.001, 3.553, 4.716], [4.612, 6.218, 4.734], [1.534, 6.222, 4.731], [4.612, 9.765, 5.348], [1.541, 9.761, 5.349], [0.0, 1.776, 5.329], [4.617, 4.44, 5.348], [3.076, 1.775, 5.337], [1.535, 4.446, 5.345], [-0.004, 7.108, 5.364], [3.073, 7.105, 5.364], [0.003, 1.777, 7.2], [3.075, 1.779, 7.218], [1.533, 4.454, 7.228], [1.545, 9.758, 7.242], [4.612, 9.768, 7.242], [4.622, 4.438, 7.236], [3.07, 7.103, 7.27], [6.14, 7.114, 7.27], [1.53, 2.676, 7.835], [0.01, 10.668, 7.836], [4.623, 2.654, 7.844], [3.076, 10.667, 7.857], [3.082, 5.312, 7.872], [0.0, 5.337, 7.888], [1.528, 7.987, 7.905], [4.599, 8.002, 7.905], [0.027, 0.019, 9.702], [1.528, 2.691, 9.696], [4.635, 2.637, 9.734], [3.077, 0.029, 9.769], [3.097, 5.297, 9.762], [0.001, 5.35, 9.801], [1.521, 7.982, 9.849], [4.58, 8.024, 9.852], [3.054, 1.829, 10.335], [1.535, 9.791, 10.364], [4.645, 9.848, 10.358], [4.641, 4.39, 10.365], [0.041, 1.782, 10.423], [1.551, 4.43, 10.45], [3.057, 7.044, 10.43], [6.106, 7.115, 10.484], [2.624, 2.33, 12.621], [1.439, 4.388, 12.693], [5.075, 10.481, 12.644], [5.245, 3.923, 12.663], [1.402, 10.078, 12.712], [0.324, 1.803, 12.739], [2.696, 6.337, 12.715], [5.75, 7.418, 12.972], [1.695, 8.031, 13.928], [4.507, 5.617, 14.117], [4.345, 2.084, 14.165], [4.33, 9.096, 14.314], [0.354, 2.016, 15.107], [3.473, 0.313, 15.487], [3.599, 3.861, 15.502], [3.536, 7.301, 15.49], [0.292, 9.136, 15.398], [6.781, 5.425, 14.852], [1.232, 0.328, 16.53], [1.31, 3.753, 16.488], [1.32, 7.26, 16.459], [5.058, 0.353, 17.415], [5.182, 3.804, 17.381], [5.155, 7.359, 17.437], [2.08, 9.144, 17.843], [2.099, 2.035, 17.951], [2.122, 5.515, 17.873], [4.328, 9.163, 18.794], [4.343, 2.079, 18.858], [4.384, 5.528, 18.823], [0.417, 9.13, 19.657], [0.45, 2.087, 19.826], [0.476, 5.579, 19.708]]}}, {"contact_face": "(010)", "contact_strains_percent": [3.9, -6.7], "area_angstrom2": 65.5, "formula": "C64As35Ni22Si72", "electron_barrier_eV": 1.55, "hole_barrier_eV": 1.59, "interface_energy_J_per_m2": 1.71, "rough_electron_barrier_at_the_opposite_face_eV": 1.39, "k_mesh": [4, 4, 1], "largest_force_eV_per_angstrom": 0.06, "relaxation_settled": true, "thickest_mixed_layer_angstrom": 0.0, "contact_atoms": 57, "contact_atoms_over_3.6_angstrom_from_the_semiconductors": 38, "structure_from_the_learned_potential": {"lattice_angstrom": [[-6.152, 0.0, 0.0], [3.076, -10.655, 0.0], [-3.38, 4.293, 36.054]], "species": ["Ni", "Ni", "Ni", "Ni", "As", "As", "As", "As", "As", "As", "As", "As", "Ni", "Ni", "Ni", "Ni", "Ni", "Ni", "Si", "Si", "Si", "Si", "Si", "Si", "Si", "Si", "C", "C", "C", "C", "C", "C", "C", "C", "Si", "Si", "Si", "Si", "Si", "Si", "Si", "Si", "C", "C", "C", "C", "C", "C", "C", "C", "Si", "Si", "Si", "Si", "Si", "Si", "Si", "Si", "C", "C", "C", "C", "C", "C", "C", "C", "Si", "Si", "Si", "Si", "Si", "Si", "Si", "Si", "C", "C", "C", "C", "C", "C", "C", "C", "Si", "Si", "Si", "Si", "Si", "Si", "Si", "Si", "C", "C", "C", "C", "C", "C", "C", "C", "Si", "Si", "Si", "Si", "Si", "Si", "Si", "Si", "C", "C", "C", "C", "C", "C", "C", "C", "Si", "Si", "Si", "Si", "Si", "Si", "Si", "Si", "C", "C", "C", "C", "C", "C", "C", "C", "Si", "Si", "Si", "Si", "Si", "Si", "Si", "Si", "C", "C", "C", "C", "C", "C", "C", "C", "Si", "Si", "Si", "Si", "Si", "Si", "Si", "Si", "As", "As", "As", "As", "Ni", "Ni", "Ni", "Ni", "As", "As", "As", "As", "As", "As", "As", "Ni", "Ni", "Ni", "Ni", "As", "As", "As", "As", "As", "As", "As", "As", "Ni", "Ni", "Ni", "Ni", "As", "As", "As", "As", "As", "As", "As", "As"], "cartesian_positions_angstrom": [[-4.181, -2.761, -14.305], [0.646, -8.076, -14.288], [-0.159, -0.074, -14.237], [-1.707, -5.366, -14.234], [-3.92, -5.017, -13.39], [-1.511, -7.597, -13.402], [-0.359, -2.235, -13.353], [0.731, -10.223, -13.317], [1.705, -7.413, -12.26], [-2.263, -10.08, -12.232], [-0.832, -4.754, -12.082], [-3.703, -2.482, -12.062], [-3.335, -0.352, -11.183], [-2.32, -7.924, -11.172], [-1.576, -2.692, -11.158], [-4.818, -4.393, -11.129], [1.681, -9.534, -11.093], [-0.059, -6.735, -10.918], [-0.247, -8.863, -9.911], [-1.392, -0.829, -9.839], [-2.915, -3.96, -9.831], [-4.377, -6.144, -9.765], [0.202, -3.014, -9.769], [-1.868, -6.141, -9.721], [-4.836, -0.845, -9.599], [-2.897, -9.354, -9.578], [-0.04, -8.881, -7.944], [-3.071, -3.567, -7.943], [-1.533, -0.883, -7.914], [0.008, -3.507, -7.912], [1.552, -6.223, -7.882], [-1.558, -6.227, -7.854], [-3.085, -8.908, -7.788], [-4.591, -0.882, -7.751], [-0.009, -7.111, -7.295], [-4.612, -4.428, -7.28], [-1.525, -4.432, -7.28], [-3.056, -1.797, -7.273], [1.497, -9.77, -7.259], [-3.081, -7.118, -7.219], [-0.003, -1.76, -7.199], [-1.524, -9.767, -7.178], [1.519, -9.77, -5.358], [0.002, -7.106, -5.379], [-1.529, -4.437, -5.373], [-1.532, -9.76, -5.31], [-3.079, -7.107, -5.337], [-4.613, -4.435, -5.374], [-0.006, -1.771, -5.325], [-3.063, -1.79, -5.364], [-3.085, -8.883, -4.717], [1.534, -6.213, -4.73], [0.001, -3.552, -4.724], [0.0, -8.871, -4.713], [-1.534, -6.215, -4.732], [-3.069, -3.557, -4.73], [-4.604, -0.893, -4.72], [-1.545, -0.889, -4.717], [-3.076, -8.879, -2.836], [1.538, -6.215, -2.836], [0.0, -3.552, -2.836], [0.0, -8.879, -2.836], [-1.538, -6.215, -2.836], [-3.076, -3.552, -2.836], [-4.614, -0.888, -2.836], [-1.538, -0.888, -2.836], [-1.538, -7.991, -2.205], [-3.076, -5.327, -2.205], [-4.614, -2.664, -2.205], [1.538, -7.991, -2.205], [0.0, -5.327, -2.205], [-1.538, -2.664, -2.205], [-3.076, 0.0, -2.205], [0.0, 0.0, -2.205], [-1.538, -7.991, -0.312], [-3.076, -5.327, -0.312], [-4.614, -2.664, -0.312], [1.538, -7.991, -0.312], [0.0, -5.327, -0.312], [-1.538, -2.664, -0.312], [-3.076, 0.0, -0.312], [0.0, 0.0, -0.312], [-3.076, -8.879, 0.312], [1.538, -6.215, 0.312], [0.0, -3.552, 0.312], [0.0, -8.879, 0.312], [-1.538, -6.215, 0.312], [-3.076, -3.552, 0.312], [-4.614, -0.888, 0.312], [-1.538, -0.888, 0.312], [-3.076, -8.879, 2.199], [1.538, -6.215, 2.199], [0.0, -3.552, 2.199], [0.0, -8.879, 2.199], [-1.538, -6.215, 2.199], [-3.076, -3.552, 2.199], [-4.614, -0.888, 2.199], [-1.538, -0.888, 2.199], [1.538, -9.767, 2.83], [0.0, -7.103, 2.83], [-1.538, -4.44, 2.83], [-1.538, -9.767, 2.83], [-3.076, -7.103, 2.83], [-4.614, -4.44, 2.83], [0.0, -1.776, 2.83], [-3.076, -1.776, 2.83], [1.533, -9.768, 4.721], [0.002, -7.1, 4.724], [-1.534, -4.435, 4.728], [-1.544, -9.768, 4.73], [-3.073, -7.104, 4.728], [-4.607, -4.438, 4.729], [0.002, -1.772, 4.729], [-3.078, -1.776, 4.736], [-3.086, -8.881, 5.349], [1.542, -6.215, 5.348], [0.008, -3.548, 5.345], [-0.004, -8.879, 5.335], [-1.536, -6.211, 5.346], [-3.07, -3.553, 5.361], [-4.616, -0.887, 5.362], [-1.538, -0.886, 5.346], [-0.014, -8.881, 7.214], [0.018, -3.544, 7.231], [-1.539, -0.884, 7.236], [-1.53, -6.21, 7.236], [1.543, -6.212, 7.239], [-3.104, -8.878, 7.246], [-3.058, -3.554, 7.269], [-4.616, -0.885, 7.272], [-1.549, -7.995, 7.83], [0.016, -5.313, 7.865], [1.495, -7.983, 7.872], [0.013, -10.64, 7.873], [-1.503, -2.651, 7.876], [-4.606, -2.673, 7.883], [-3.07, -5.344, 7.882], [-0.022, 0.002, 7.882], [-1.582, -8.0, 9.7], [0.038, -5.308, 9.741], [-1.459, -2.643, 9.758], [0.02, -10.633, 9.764], [1.438, -7.985, 9.77], [-3.052, -5.362, 9.812], [-4.578, -2.683, 9.816], [-0.035, 0.002, 9.817], [-4.6, -0.873, 10.287], [-3.145, -8.838, 10.293], [-2.988, -3.565, 10.302], [-1.466, -6.245, 10.334], [-0.106, -8.867, 10.48], [1.52, -6.23, 10.501], [0.045, -3.583, 10.52], [-1.562, -0.897, 10.543], [-2.231, -3.411, 12.494], [-4.208, -0.548, 12.523], [-3.173, -8.23, 12.534], [-0.616, -6.574, 12.566], [1.668, -6.312, 12.81], [-0.936, -8.907, 12.906], [0.011, -3.995, 12.958], [-1.978, -1.15, 12.952], [1.234, -9.576, 13.639], [0.195, -1.718, 13.71], [-3.939, -4.363, 13.856], [-1.949, -9.488, 15.113], [-2.831, -1.587, 15.176], [1.575, -6.884, 15.199], [-0.72, -4.362, 15.232], [1.888, -9.099, 15.907], [-0.516, -6.439, 16.152], [-5.116, -1.098, 15.896], [-2.965, -3.79, 15.956], [-1.189, -0.624, 16.691], [-0.368, -8.63, 16.731], [-5.194, -3.285, 16.703], [-2.795, -6.011, 16.69], [-3.517, -8.624, 18.093], [0.336, -5.969, 18.231], [-4.307, -0.636, 18.085], [-2.044, -3.305, 18.089], [-1.299, -9.113, 18.882], [-3.58, -6.45, 18.925], [-2.049, -1.108, 18.848], [0.237, -3.759, 18.89], [0.925, -9.575, 19.611], [-1.343, -6.936, 19.712], [0.198, -1.57, 19.656], [-3.654, -4.248, 19.65], [-2.218, -9.546, 21.055], [1.772, -6.932, 21.099], [-2.864, -1.557, 21.044], [-0.503, -4.241, 21.057]]}, "structure_relaxed_in_r2scan": {"lattice_angstrom": [[-6.152, 0.0, 0.0], [3.076, -10.655, 0.0], [-3.384, 4.233, 36.112]], "species": ["Ni", "Ni", "Ni", "Ni", "As", "As", "As", "As", "As", "As", "As", "As", "Ni", "Ni", "Ni", "Ni", "Ni", "Ni", "Si", "Si", "Si", "Si", "Si", "Si", "Si", "Si", "C", "C", "C", "C", "C", "C", "C", "C", "Si", "Si", "Si", "Si", "Si", "Si", "Si", "Si", "C", "C", "C", "C", "C", "C", "C", "C", "Si", "Si", "Si", "Si", "Si", "Si", "Si", "Si", "C", "C", "C", "C", "C", "C", "C", "C", "Si", "Si", "Si", "Si", "Si", "Si", "Si", "Si", "C", "C", "C", "C", "C", "C", "C", "C", "Si", "Si", "Si", "Si", "Si", "Si", "Si", "Si", "C", "C", "C", "C", "C", "C", "C", "C", "Si", "Si", "Si", "Si", "Si", "Si", "Si", "Si", "C", "C", "C", "C", "C", "C", "C", "C", "Si", "Si", "Si", "Si", "Si", "Si", "Si", "Si", "C", "C", "C", "C", "C", "C", "C", "C", "Si", "Si", "Si", "Si", "Si", "Si", "Si", "Si", "C", "C", "C", "C", "C", "C", "C", "C", "Si", "Si", "Si", "Si", "Si", "Si", "Si", "Si", "As", "As", "As", "As", "Ni", "Ni", "Ni", "Ni", "As", "As", "As", "As", "As", "As", "As", "Ni", "Ni", "Ni", "Ni", "As", "As", "As", "As", "As", "As", "As", "As", "Ni", "Ni", "Ni", "Ni", "As", "As", "As", "As", "As", "As", "As", "As"], "cartesian_positions_angstrom": [[-4.211, -2.711, -14.338], [0.61, -8.032, -14.368], [-0.159, -0.002, -14.299], [-1.72, -5.305, -14.274], [-3.945, -4.95, -13.413], [-1.553, -7.524, -13.475], [-0.32, -2.169, -13.397], [0.715, -10.15, -13.33], [1.62, -7.512, -12.287], [-2.298, -10.139, -12.253], [-0.872, -4.838, -12.046], [-3.729, -2.48, -12.064], [-3.346, -0.322, -11.184], [-2.325, -7.997, -11.258], [-1.536, -2.717, -11.191], [-4.82, -4.363, -11.126], [1.741, -9.613, -11.112], [-0.085, -6.753, -10.901], [-0.195, -8.845, -9.906], [-1.426, -0.852, -9.833], [-2.911, -3.963, -9.842], [-4.421, -6.146, -9.742], [0.215, -3.008, -9.755], [-1.913, -6.18, -9.743], [-4.807, -0.848, -9.581], [-2.865, -9.355, -9.578], [-0.031, -8.884, -7.948], [-3.062, -3.562, -7.947], [-1.529, -0.888, -7.915], [0.014, -3.507, -7.909], [1.543, -6.21, -7.869], [-1.571, -6.232, -7.867], [-3.075, -8.905, -7.796], [-4.59, -0.879, -7.735], [-0.016, -7.11, -7.301], [-4.607, -4.422, -7.276], [-1.524, -4.438, -7.286], [-3.054, -1.798, -7.269], [1.505, -9.772, -7.264], [-3.086, -7.114, -7.218], [0.003, -1.764, -7.191], [-1.517, -9.765, -7.169], [1.522, -9.774, -5.359], [-0.0, -7.11, -5.38], [-1.528, -4.442, -5.374], [-1.529, -9.76, -5.305], [-3.083, -7.109, -5.336], [-4.61, -4.434, -5.369], [-0.006, -1.773, -5.32], [-3.06, -1.793, -5.361], [-3.084, -8.882, -4.718], [1.531, -6.214, -4.733], [0.002, -3.554, -4.725], [0.003, -8.871, -4.714], [-1.535, -6.219, -4.735], [-3.067, -3.557, -4.73], [-4.602, -0.894, -4.72], [-1.545, -0.89, -4.716], [-3.076, -8.879, -2.836], [1.538, -6.215, -2.836], [0.0, -3.552, -2.836], [0.0, -8.879, -2.836], [-1.538, -6.215, -2.836], [-3.076, -3.552, -2.836], [-4.614, -0.888, -2.836], [-1.538, -0.888, -2.836], [-1.538, -7.991, -2.205], [-3.076, -5.327, -2.205], [-4.614, -2.664, -2.205], [1.538, -7.991, -2.205], [0.0, -5.327, -2.205], [-1.538, -2.664, -2.205], [-3.076, 0.0, -2.205], [0.0, 0.0, -2.205], [-1.538, -7.991, -0.312], [-3.076, -5.327, -0.312], [-4.614, -2.664, -0.312], [1.538, -7.991, -0.312], [0.0, -5.327, -0.312], [-1.538, -2.664, -0.312], [-3.076, 0.0, -0.312], [0.0, 0.0, -0.312], [-3.076, -8.879, 0.312], [1.538, -6.215, 0.312], [0.0, -3.552, 0.312], [0.0, -8.879, 0.312], [-1.538, -6.215, 0.312], [-3.076, -3.552, 0.312], [-4.614, -0.888, 0.312], [-1.538, -0.888, 0.312], [-3.076, -8.879, 2.199], [1.538, -6.215, 2.199], [0.0, -3.552, 2.199], [0.0, -8.879, 2.199], [-1.538, -6.215, 2.199], [-3.076, -3.552, 2.199], [-4.614, -0.888, 2.199], [-1.538, -0.888, 2.199], [1.538, -9.767, 2.83], [0.0, -7.103, 2.83], [-1.538, -4.44, 2.83], [-1.538, -9.767, 2.83], [-3.076, -7.103, 2.83], [-4.614, -4.44, 2.83], [0.0, -1.776, 2.83], [-3.076, -1.776, 2.83], [1.534, -9.768, 4.718], [0.002, -7.102, 4.722], [-1.534, -4.437, 4.724], [-1.544, -9.769, 4.726], [-3.073, -7.105, 4.725], [-4.607, -4.44, 4.724], [0.002, -1.775, 4.724], [-3.078, -1.777, 4.731], [-3.086, -8.88, 5.352], [1.542, -6.215, 5.351], [0.008, -3.55, 5.346], [-0.004, -8.879, 5.339], [-1.535, -6.211, 5.348], [-3.07, -3.552, 5.36], [-4.616, -0.887, 5.362], [-1.538, -0.885, 5.346], [-0.013, -8.878, 7.215], [0.018, -3.548, 7.228], [-1.538, -0.882, 7.23], [-1.528, -6.21, 7.233], [1.545, -6.212, 7.238], [-3.1, -8.877, 7.245], [-3.058, -3.553, 7.26], [-4.615, -0.884, 7.267], [-1.547, -7.99, 7.84], [0.017, -5.315, 7.872], [1.498, -7.982, 7.877], [0.014, -10.638, 7.87], [-1.502, -2.649, 7.868], [-4.605, -2.672, 7.883], [-3.065, -5.342, 7.885], [-0.02, 0.003, 7.885], [-1.579, -7.99, 9.709], [0.037, -5.313, 9.752], [-1.463, -2.642, 9.743], [0.016, -10.633, 9.758], [1.449, -7.984, 9.773], [-3.048, -5.353, 9.807], [-4.581, -2.679, 9.811], [-0.031, 0.004, 9.821], [-4.596, -0.874, 10.295], [-3.137, -8.836, 10.305], [-2.99, -3.558, 10.3], [-1.47, -6.236, 10.367], [-0.105, -8.871, 10.474], [1.532, -6.225, 10.498], [0.037, -3.583, 10.506], [-1.57, -0.903, 10.516], [-2.222, -3.375, 12.487], [-4.194, -0.529, 12.529], [-3.167, -8.216, 12.545], [-0.68, -6.57, 12.636], [1.618, -6.325, 12.807], [-0.932, -8.912, 12.933], [0.017, -3.937, 12.948], [-1.971, -1.139, 12.963], [1.264, -9.563, 13.627], [0.24, -1.688, 13.703], [-3.928, -4.368, 13.796], [-1.949, -9.459, 15.136], [-2.85, -1.595, 15.186], [1.538, -6.908, 15.172], [-0.772, -4.387, 15.162], [1.904, -9.113, 15.94], [-0.534, -6.453, 16.154], [-5.11, -1.113, 15.918], [-2.993, -3.813, 15.936], [-1.19, -0.663, 16.684], [-0.333, -8.655, 16.744], [-5.231, -3.353, 16.648], [-2.826, -6.06, 16.663], [-3.502, -8.649, 18.119], [0.354, -5.987, 18.212], [-4.295, -0.677, 18.107], [-2.041, -3.329, 18.067], [-1.286, -9.124, 18.897], [-3.582, -6.467, 18.941], [-2.039, -1.115, 18.863], [0.232, -3.758, 18.871], [0.923, -9.565, 19.616], [-1.33, -6.924, 19.708], [0.187, -1.559, 19.667], [-3.67, -4.245, 19.624], [-2.23, -9.525, 21.088], [1.773, -6.935, 21.123], [-2.882, -1.542, 21.094], [-0.505, -4.222, 21.069]]}}], "notes_on_the_results": {"notes": ["the search could add or remove atoms at the chemical potentials given, as if from a reservoir, and the interface energy includes what that gained; had the two crystals been their only source, with pure elements left over, the same cells would give 2.26 J/m², or less if those elements reacted in turn"]}, "run_times": ["structure search with the learned potential PET-MAD, 2 runs (193 to 202 atoms): 696 to 913 s each on 16 vCPUs (AMD EPYC, Intel Xeon).", "r²SCAN relaxation in our DFT code, 2 runs (193 to 202 atoms): 185 to 202 s each on 16 vCPUs (AMD EPYC).", "r²SCAN single point in our DFT code (202 atoms): 1,372 s on 16 vCPUs (AMD EPYC).", "r²SCAN single point in our DFT code (193 atoms): 579 s on 16 vCPUs (Intel Xeon)."]}